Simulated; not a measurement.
{"formula": "Ag5AuCl12", "space_group": "P-1", "property": "magnetic ground state among collinear orders", "method": {"name": "r²SCAN+rVV10", "program": "dft", "known_error": "On insulators without a U in our tests, it told rightly whether a magnet has a net moment or is an antiferromagnet in 124 of 135, missed measured ordered moments by 0.4 μB on average, and gave an order to 9 of 22 that really have none. Its competing phases and elements may have used any of our builds. Put on one zero, their energies agreed within 0.13 meV per atom in nine of ten, but about one magnetic run in fifty ended in another state."}, "notes": ["The moments are spins alone, and a site's is that within a sphere whose radius is about 0.4 of its atom's shortest bond.", "A label such as Ag1 counts that element's sites, in the structure's order.", "The values with spin–orbit coupling rest on a further run, with no atom moved and the spins started along c. All the others leave it out.", "Without a U, the gap in r²SCAN+rVV10 of a compound with moments on an open d shell can be several times too narrow."], "caution": "Some of these results are doubtful; see the notes after them.", "structure": {"cell": {"a": 6.453, "b": 6.449, "c": 11.519, "alpha": 95.17, "beta": 80.09, "gamma": 112.49}, "sites": [["Ag", "1a", 0, 0, 0], ["Ag", "2i", 0.1523, 0.3478, 0.5004], ["Ag", "2i", 0.3317, 0.6664, 1.0027], ["Au", "1f", 0.5, 0, 0.5], ["Cl", "2i", 0.0011, 0.7149, 0.128], ["Cl", "2i", 0.074, 0.6241, 0.6453], ["Cl", "2i", 0.2615, 0.0293, 0.379], ["Cl", "2i", 0.3301, 0.9529, 0.8751], ["Cl", "2i", 0.3427, 0.38, 0.1274], ["Cl", "2i", 0.4299, 0.2793, 0.6213]], "relaxed_in": "r²SCAN+rVV10", "starting_structure": "a calculated one from the Alexandria database"}, "values": {"magnetic_order": "antiferromagnetic", "kind_of_order_is_decided_in_this_method": false, "net_moment_μB_per_formula_unit": 0.0, "site_moments_μB": {"Ag1": [0.38, -0.38], "Ag2": [0.2, -0.2], "Ag3": [0.38, -0.38], "Cl1": [0.25, -0.25], "Cl2": [0.14, -0.14], "Cl4": [0.26, -0.26], "Cl5": [0.25, -0.25]}, "with_spin_orbit": {"sizes_of_spin_moments_μB": {"Ag": {"from": 0.2, "to": 0.38}, "Cl": {"from": 0.03, "to": 0.26}}}, "without_it_on_the_same_k_points": {"sizes_of_spin_moments_μB": {"Ag": {"from": 0.2, "to": 0.38}, "Cl": {"from": 0.03, "to": 0.26}}}, "list_of_orders": [{"order": "the ground state's order (spins opposed in none of the Ag1–Ag3 pairs at 3.57 Å, none of the Ag3–Ag3 pairs at 3.58 Å, all at 4.01 Å, all of the Ag2–Ag3 pairs at 6.03 Å and none of the Ag1–Ag2 pairs at 6.06 Å)", "energy_meV_per_magnetic_atom": -2.0}, {"order": "spins opposed in none of the Ag1–Ag3 pairs at 3.57 Å, all of the Ag3–Ag3 pairs at 3.58 Å, half at 4.01 Å, none of the Ag2–Ag3 pairs at 6.03 Å and none of the Ag1–Ag2 pairs at 6.06 Å", "energy_meV_per_magnetic_atom": -1.6}, {"order": "spins opposed in none of the Ag1–Ag3 pairs at 3.57 Å, all of the Ag3–Ag3 pairs at 3.58 Å, half at 4.01 Å, none of the Ag2–Ag3 pairs at 6.03 Å and all of the Ag1–Ag2 pairs at 6.06 Å", "energy_meV_per_magnetic_atom": -1.5}, {"order": "parallel spins", "energy_meV_per_magnetic_atom": 0}]}, "ground_state": {"method": "r²SCAN+rVV10", "program": "dft", "energy_above_hull_meV_per_atom": 20}, "notes_on_the_results": {"notes": ["By their coarse meshes of k-points, the list's energies can be several meV off.", "The magnetic order is undecided, since the lowest states are too close to rank with confidence. One of them has a net moment of 0.5 μB per formula unit, and the values are for another. Spins are parallel out to 3.58 Å, and opposed in all of the Ag3–Ag3 pairs at 4.00 Å and in all of the Ag1–Ag3 pairs at 4.01 Å. The spins form alternating (1 1 −1) layers, 3.3 Å apart.", "This is the lowest state found from 46 collinear starts. The list's distances and energies, per Ag, are from rougher runs with fewer k-points, on the structure relaxed from parallel spins. With the two compared states relaxed and with the full k-points, this state lies 2.5 meV per Ag below parallel spins. In the rougher runs, an opposed order at −1.6 meV per Ag has a gap in r²SCAN+rVV10 that is 0.09 eV wider than parallel spins'. The list leaves out further states, from −1.2 up.", "By our own fit to the orders' energies, the couplings compete. So a non-collinear order, which this search leaves out, may be lower.", "The ground state's band edges weren't searched for again with spin–orbit coupling, so its gap with that may be too wide."]}}